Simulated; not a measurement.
{"formula": "NbO2", "space_group": "P2_1/c", "property": "Seebeck coefficient against doping and temperature", "of": {"carriers": "holes"}, "method": {"name": "Boltzmann equation at a constant relaxation time, on HSE06's bands with spin–orbit coupling, as our own script fitted them to its levels and r²SCAN's", "program": "The DFT code and BoltzTraP2 26.3.1", "known_error": "In our tests on 16 doped crystals with gaps under 1 eV in r²SCAN, it missed 66 measured coefficients by 20 μV/K in the median, and nine in ten by under 70."}, "notes": ["BoltzTraP2 interpolated the bands from 464 k-points that symmetry leaves distinct, and misses further points near the edges by about 1 meV.", "Each mass is that of one parabolic band with as many holes and the same conductivity or Seebeck coefficient. Those are of the holes alone, and count the undoped crystal's own among them.", "The values without an axis are for grains of all orientations side by side. In so low a symmetry the axes are the conductivity's principal ones, which are found anew at each doping and temperature.", "While one sign of carrier conducts, the coefficient depends on how the relaxation time changes with energy, and not on its length. The second set of values has scattering in proportion to the density of states, which in doped crystals missed measurements by more, nearly always falling short, and sometimes had the wrong sign.", "Doping only moves the Fermi level in the static crystal's bands, which is crude at 10²¹ per cm³. Phonon drag and polarons are left out, and whether the crystal can be so doped or so heated isn't calculated."], "caution": "Some of these results are doubtful; see the notes after them.", "values": {"net_doping_per_cm3": [1e+18, 1e+19, 1e+20, 1e+21], "seebeck_coefficient_microvolt_per_K": {"300 K": [635, 437, 246, 96], "600 K": [741, 543, 347, 169], "900 K": [386, 596, 405, 216]}, "seebeck_coefficient_with_scattering_by_density_of_states_microvolt_per_K": {"300 K": [568, 370, 184, 44], "600 K": [665, 467, 272, 96], "900 K": [-79, 509, 330, 144]}, "seebeck_coefficient_by_axis_microvolt_per_K": {"best conducting": {"300 K": [631, 433, 242, 94], "600 K": [734, 536, 340, 160], "900 K": [626, 587, 391, 200]}, "second": {"300 K": [641, 444, 252, 95], "600 K": [744, 546, 350, 169], "900 K": [113, 598, 411, 250]}, "third": {"300 K": [641, 443, 252, 106], "600 K": [764, 566, 371, 197], "900 K": [194, 622, 438, 223]}}, "conductivity_over_relaxation_time_1e18_per_ohm_m_s": {"300 K": [0.011, 0.11, 1.1, 9.4], "600 K": [0.0091, 0.091, 0.89, 8.1], "900 K": [0.01, 0.073, 0.72, 6.7]}, "conductivity_over_relaxation_time_by_axis_1e18_per_ohm_m_s": {"best conducting": {"300 K": [0.021, 0.21, 2.0, 17], "600 K": [0.017, 0.17, 1.7, 15], "900 K": [0.015, 0.13, 1.3, 12]}, "second": {"300 K": [0.0066, 0.066, 0.65, 5.9], "600 K": [0.0057, 0.056, 0.56, 5.0], "900 K": [0.0079, 0.047, 0.46, 4.3]}, "third": {"300 K": [0.0052, 0.052, 0.51, 4.8], "600 K": [0.0048, 0.048, 0.47, 4.5], "900 K": [0.0076, 0.044, 0.44, 4.3]}}, "undoped_seebeck_coefficient_microvolt_per_K": {"600 K": -684, "900 K": -517}, "undoped_seebeck_coefficient_with_scattering_by_density_of_states_microvolt_per_K": {"600 K": -920, "900 K": -642}, "undoped_seebeck_coefficient_by_axis_microvolt_per_K": {"best conducting": {"600 K": -942, "900 K": -663}, "second": {"600 K": -849, "900 K": -631}, "third": {"600 K": -91, "900 K": -138}}, "undoped_conductivity_over_relaxation_time_1e18_per_ohm_m_s": {"600 K": 0.00013, "900 K": 0.011}, "undoped_conductivity_over_relaxation_time_by_axis_1e18_per_ohm_m_s": {"best conducting": {"600 K": 0.00016, "900 K": 0.014}, "second": {"600 K": 0.00014, "900 K": 0.012}, "third": {"600 K": 0.00011, "900 K": 0.0089}}, "undoped_carriers_of_each_sign_per_cm3": {"600 K": 2800000000000000.0, "900 K": 2.7e+17}, "fermi_level_below_the_valence_band_top_eV": {"300 K": [-0.12, -0.06, 0.0, 0.1], "600 K": [-0.31, -0.2, -0.07, 0.07], "900 K": [-0.53, -0.36, -0.18, 0.02]}, "conductivity_mass_in_electron_masses": {"300 K": [2.6, 2.6, 2.6, 3.0], "600 K": [3.1, 3.1, 3.1, 3.5], "900 K": [3.9, 3.9, 3.9, 4.2]}, "seebeck_mass_in_electron_masses": {"300 K": [3.0, 3.0, 3.0, 3.4], "600 K": [3.4, 3.4, 3.4, 3.7], "900 K": [3.6, 3.6, 3.6, 3.7]}, "highest_power_factor_over_relaxation_time_1e10_W_per_m_K2_s": {"300 K": 8.9, "600 K": 23, "900 K": 31}, "doping_at_that_power_factor_per_cm3": {"300 K": 6e+20, "600 K": 1e+21, "900 K": 1e+21}, "seebeck_coefficient_at_that_power_factor_microvolt_per_K": {"300 K": 122, "600 K": 169, "900 K": 216}, "gap_of_these_bands_eV": 1.16}, "structure": {"cell": {"a": 5.692, "b": 4.845, "c": 5.7, "beta": 116.53}, "sites": [["Nb", "4e", 0.2309, 0.0227, 0.2156], ["O", "4e", 0.1242, 0.7281, 0.404], ["O", "4e", 0.4045, 0.1997, 0.6083]], "relaxed_in": "r²SCAN", "starting_structure": "a calculated one from the Open Quantum Materials Database"}, "ground_state": {"method": "r²SCAN", "program": "dft", "energy_above_hull_meV_per_atom": 0, "magnetic_order": "none"}, "notes_on_the_results": {"notes": ["The bands are r²SCAN's, corrected by a fit to HSE06's own levels at 57 k-points. Near the edges the fit misses a point that is left out of it by about 4 meV, on average.", "The bands have a gap of 1.16 eV, against a gap of 0.39 eV in r²SCAN with spin–orbit coupling.", "Within 0.3 eV of their top, the valence bands have maxima at the zone-boundary point k = (0.5, 0, 0) (one valley), at a point near k = (0.15, 0.5, 0.15) (2 valleys, 0.24 eV lower) and at a point near k = (0.32, 0, −0.6) (2 valleys, 0.27 eV lower). Here k is in the reciprocal axes of the conventional cell. Valleys with a barrier of under 15 meV between them count as one.", "The undoped crystal's own electrons and holes change the coefficient by 10 μV/K or more up to 10¹⁸ per cm³ at 900 K, and the second set's often at heavier doping and lower temperature too. Those values hang on the gap, and on giving electrons and holes the same relaxation time.", "The undoped values hang on the gap, and the coefficient above all on the assumption that electrons and holes have the same relaxation time. At 600 K they hold only for a perfect crystal, since a real one's defects can outnumber so few carriers. At 600 K the coefficient can be tens of μV/K off, since the sums count no state over 18 kT from the Fermi level. At 300 K the gap is too wide for the sums to give them.", "The highest power factor is sought among the dopings of 10¹⁷ to 10²¹ per cm³ that give the coefficient the carriers' own sign, and leave the Fermi level within 0.5 eV of the gap. At 600 and 900 K it is still rising at one of those limits.", "The remaining notes are on the crystal's structure and ground state.", "In r²SCAN, a gap as narrow as this crystal's is often half the real one, or less."]}, "run_times": {"this_property": ["r²SCAN+SOC single point with band energies, 7 runs (12 atoms, 120 k-points): from 10 s (bands at 15 k-points) to 41 s (bands at 130 k-points) on 16 vCPUs, summing to 2.0 min.", "Gaussian-process model of a hybrid's correction to the bands, 4 runs: 1 to 2 s each on 4 vCPUs (Intel Xeon), summing to 5 s.", "HSE06+SOC single point with band energies, 3 runs (12 atoms, 36 k-points, light settings): from 62 s (bands at 12 k-points) to 77 s (bands at 18 k-points) on 16 vCPUs (AMD EPYC), summing to 3.4 min.", "BoltzTraP2, band interpolation and Boltzmann transport (12 atoms, 5 bands, 464 irreducible k-points): 5 s on 4 vCPUs (Intel Xeon).", "BoltzTraP2, band interpolation and search for valleys (12 atoms, 5 bands, 464 irreducible k-points): 4 s on 4 vCPUs (Intel Xeon).", "Together these used 89 vCPU-minutes."]}}